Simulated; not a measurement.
{"formula": "TlAgSe", "space_group": "Pnma", "property": "surface energy and band edges", "of": {"face": "(1 0 1)", "termination": "2 Tl, with Se at 0.20 Å beneath it as cut"}, "method": {"name": "r²SCAN on a slab", "program": "dft"}, "notes": ["The slab is bare and stoichiometric. A learned potential (PET-OMat) chose its cut and starting positions, from which r²SCAN relaxed it.", "The values leave out spin–orbit coupling.", "The remaining notes are on the crystal's structure and ground state.", "r²SCAN puts Cu's and Ag's filled d levels too high, so such a compound's gap is typically 0.6 to 1.1 eV too narrow, and can close.", "With spin–orbit coupling a gap in r²SCAN is usually too narrow, so it needn't be nearer the real one than the gap without."], "caution": "Some of these results are doubtful; see the notes after them.", "structure": {"cell": {"a": 8.419, "b": 4.67, "c": 7.559}, "sites": [["Tl", "4c", 0.0035, 0.25, 0.181], ["Ag", "4c", 0.3268, 0.25, 0.9155], ["Se", "4c", 0.1812, 0.25, 0.6016]], "relaxed_in": "r²SCAN", "starting_structure": "a calculated one from the Materials Project", "slab": {"atoms": 24, "thickness_A": 11.2, "surface_cell": {"a": 4.67, "b": 11.31, "gamma": 90.0}}}, "values": {"surface_energy_J_per_m2": null, "ionisation_energy_eV": null, "electron_affinity_eV": null}, "ground_state": {"method": "r²SCAN", "program": "dft", "energy_above_hull_meV_per_atom": 0, "magnetic_order": "none"}, "notes_on_the_results": {"notes": ["More than 3.5 Å below the face, neighbouring atoms move 0.5 Å against each other as the slab relaxes, so it may no longer be a piece of this crystal. So its figures are unreliable, and none is given as a value.", "The cut breaks 11.4 Tl–Se (3.45 to 3.59 Å) and 3.8 Ag–Se (2.67 Å) bonds per nm², besides 11.4 Tl–Ag (3.38 to 3.70 Å) and 7.6 Tl–Tl (3.60 Å) contacts, for the two new faces together."], "on_the_method": {"known_error": "None applies, since it gives no value."}}, "run_times": {"this_property": ["The learned potential PET-OMat, first guess at the structure, which DFT may not use (12 atoms): 9 s on 4 vCPUs (AMD EPYC).", "The learned potential PET-OMat, screening and relaxations of candidate slabs, 3 runs (at most 128 atoms): from 74 s (1 face) to 8.1 min (15 faces) on 16 vCPUs (AMD EPYC), summing to 11 min.", "r²SCAN relaxation in a fixed cell, 6 runs (cell with vacuum): from 12 s (36 atoms, 15 k-points, 2 steps) to 29 s (36 atoms, 15 k-points, 6 steps) on 16 vCPUs (AMD EPYC), summing to 1.8 min.", "r²SCAN single point, 4 runs (cell with vacuum): from 15 s to 31 s (both of those: 36 atoms, 24 k-points) on 16 vCPUs, summing to 96 s.", "r²SCAN single point, 7 runs: from 18 s (12 atoms, 108 k-points) to 2.1 min (24 atoms, 24 k-points, cell with vacuum) on 4 vCPUs (Intel Xeon), summing to 5.7 min.", "r²SCAN single point with band energies, 2 runs (36 atoms, 24 k-points, bands at 22 k-points, cell with vacuum): 28 to 47 s each on 16 vCPUs (AMD EPYC).", "r²SCAN single point with band energies, 2 runs (12 atoms, bands at 1 k-point): 12 s (54 k-points) and 15 s (72 k-points) on 4 vCPUs (Intel Xeon).", "HSE06 single point with band energies (12 atoms, 54 k-points, bands at 6 k-points): 67 s on 16 vCPUs (Intel Xeon).", "HSE06 single point (12 atoms, 54 k-points): 97 s on 16 vCPUs (AMD EPYC).", "HSE06 single point, 2 runs (24 atoms, cell with vacuum): 99 s (12 k-points) and 2.5 min (8 k-points) on 16 vCPUs (Intel Xeon).", "Together these used 6.3 vCPU-hours.", "These runs were for 4 cuts of its faces together."]}}